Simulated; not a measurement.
{"formula": "HfPt", "space_group": "Cmcm", "property": "cell", "units": {"volume": "Å³ per atom", "a": "Å", "b": "Å", "c": "Å"}, "notes": ["A calculated cell leaves out zero-point and thermal expansion, unless its method names them.", "The starting structure is a calculated one from the Materials Project, with 4 atoms in the primitive cell.", "A method without structure_from relaxed the crystal itself. Its time sums all of its runs on this crystal, with any search of magnetic orders. A method with structure_from starts from that ground state, whose runs its time leaves out, and so does one with relaxed_again_from, which then relaxes the crystal by its own method. Runs on elements and free atoms, which many crystals share, are mostly left out too. Machines differ, so like runs' times can differ severalfold. K-points are counted before symmetry."], "calculated": {"learned potentials": [{"method": "MACE-MPA-0 (a learned potential that was trained on PBE), at its own relaxed structure and not DFT's", "program": "UPET 0.3.1; MACE 0.3.16; ASE 3.30", "calculation": "a look by learned potentials", "values": {"volume": 18.9}, "vCPU_hours": 0.39, "longest_run": "The learned potentials MACE-MPA-0, PET-MAD, PET-OMat and PET-OMATPES, relaxation in each (34 atoms): 50 s on 4 vCPUs (AMD EPYC)", "time_is_shared_with": ["PET-MAD", "PET-OMATPES", "PET-OMat"]}, {"method": "PET-MAD (a learned potential that was trained on r²SCAN), at its own relaxed structure and not DFT's", "program": "UPET 0.3.1; MACE 0.3.16; ASE 3.30", "calculation": "a look by learned potentials", "values": {"volume": 18.63}, "vCPU_hours": 0.39, "longest_run": "The learned potentials MACE-MPA-0, PET-MAD, PET-OMat and PET-OMATPES, relaxation in each (34 atoms): 50 s on 4 vCPUs (AMD EPYC)", "time_is_shared_with": ["PET-OMATPES", "PET-OMat", "MACE-MPA-0"]}, {"method": "PET-OMat (a learned potential that was trained on PBE), at its own relaxed structure and not DFT's", "program": "UPET 0.3.1; MACE 0.3.16; ASE 3.30", "calculation": "a look by learned potentials", "values": {"volume": 18.9}, "vCPU_hours": 0.39, "longest_run": "The learned potentials MACE-MPA-0, PET-MAD, PET-OMat and PET-OMATPES, relaxation in each (34 atoms): 50 s on 4 vCPUs (AMD EPYC)", "time_is_shared_with": ["PET-MAD", "PET-OMATPES", "MACE-MPA-0"]}, {"method": "PET-OMATPES (a learned potential that was trained on r²SCAN), at its own relaxed structure and not DFT's", "program": "UPET 0.3.1; MACE 0.3.16; ASE 3.30", "calculation": "a look by learned potentials", "values": {"volume": 18.51}, "vCPU_hours": 0.39, "longest_run": "The learned potentials MACE-MPA-0, PET-MAD, PET-OMat and PET-OMATPES, relaxation in each (34 atoms): 50 s on 4 vCPUs (AMD EPYC)", "time_is_shared_with": ["PET-MAD", "PET-OMat", "MACE-MPA-0"]}], "the local density approximation": [{"method": "LDA", "program": "our DFT code", "values": {"volume": 17.9, "a": 3.326, "b": 10.169, "c": 4.233}, "vCPU_hours": 0.14, "longest_run": "Our DFT code, LDA relaxation (4 atoms, 3,000 k-points, 5 steps): 19 s on 16 vCPUs (Intel Xeon)"}], "GGAs": [{"method": "AM05", "program": "VASP 6.6.1", "values": {"volume": 18.18, "a": 3.334, "b": 10.223, "c": 4.267}}, {"method": "BLYP", "program": "our DFT code", "values": {"volume": 19.85, "a": 3.507, "b": 10.503, "c": 4.31}, "vCPU_hours": 0.18, "longest_run": "Our DFT code, BLYP relaxation (4 atoms, 2,700 k-points, 5 steps): 28 s on 16 vCPUs (AMD EPYC)"}, {"method": "PBE", "program": "VASP 6.6.1", "values": {"volume": 18.93, "a": 3.398, "b": 10.351, "c": 4.306}}, {"method": "PBE", "program": "our DFT code", "values": {"volume": 18.99, "a": 3.399, "b": 10.363, "c": 4.313}, "vCPU_hours": 0.15, "longest_run": "Our DFT code, PBE relaxation (4 atoms, 3,000 k-points, 5 steps): 21 s on 16 vCPUs (Intel Xeon)"}, {"method": "PBEsol", "program": "our DFT code", "values": {"volume": 18.31, "a": 3.348, "b": 10.246, "c": 4.271}, "vCPU_hours": 0.14, "longest_run": "Our DFT code, PBEsol single point with band energies (4 atoms, 576 k-points, bands at 490 k-points): 23 s on 4 vCPUs (Intel Xeon)"}, {"method": "PBEsol", "program": "VASP 6.6.1", "values": {"volume": 18.26, "a": 3.349, "b": 10.235, "c": 4.263}}, {"method": "revPBE", "program": "our DFT code", "values": {"volume": 19.25, "a": 3.418, "b": 10.407, "c": 4.33}, "vCPU_hours": 0.18, "longest_run": "Our DFT code, revPBE relaxation (4 atoms, 3,000 k-points, 5 steps): 24 s on 16 vCPUs (AMD EPYC)"}, {"method": "RPBE", "program": "our DFT code", "values": {"volume": 19.36, "a": 3.425, "b": 10.425, "c": 4.337}, "vCPU_hours": 0.13, "longest_run": "Our DFT code, RPBE relaxation (4 atoms, 3,000 k-points, 5 steps): 17 s on 16 vCPUs (Intel Xeon)"}], "GGAs with dispersion forces": [{"method": "BEEF-vdW", "program": "VASP 6.6.1", "values": {"volume": 19.06, "a": 3.387, "b": 10.379, "c": 4.337}}, {"method": "optB86b-vdW", "program": "VASP 6.6.1", "values": {"volume": 18.55, "a": 3.372, "b": 10.286, "c": 4.279}}, {"method": "optB88-vdW", "program": "VASP 6.6.1", "values": {"volume": 18.86, "a": 3.409, "b": 10.336, "c": 4.282}}, {"method": "PBE+D3", "program": "our DFT code", "values": {"volume": 18.45, "a": 3.345, "b": 10.276, "c": 4.293}, "vCPU_hours": 0.11, "longest_run": "Our DFT code, PBE+D3 relaxation (4 atoms, 3,000 k-points, 6 steps): 13 s on 16 vCPUs (AMD EPYC)"}, {"method": "rev-vdW-DF2", "program": "VASP 6.6.1", "values": {"volume": 18.59, "a": 3.378, "b": 10.291, "c": 4.279}}, {"method": "revPBE+D3", "program": "our DFT code", "values": {"volume": 18.24, "a": 3.319, "b": 10.247, "c": 4.291}, "vCPU_hours": 0.16, "longest_run": "Our DFT code, revPBE+D3 relaxation (4 atoms, 3,000 k-points, 6 steps): 22 s on 16 vCPUs (AMD EPYC)"}, {"method": "rVV10", "program": "VASP 6.6.1", "values": {"volume": 19.39, "a": 3.419, "b": 10.424, "c": 4.351}}, {"method": "vdW-DF-cx", "program": "VASP 6.6.1", "values": {"volume": 18.32, "a": 3.352, "b": 10.246, "c": 4.269}}, {"method": "vdW-DF2", "program": "VASP 6.6.1", "values": {"volume": 20.37, "a": 3.525, "b": 10.594, "c": 4.365}}, {"method": "vdW-DF3-opt2", "program": "VASP 6.6.1", "values": {"volume": 18.54, "a": 3.374, "b": 10.281, "c": 4.275}}], "meta-GGAs": [{"method": "LAK", "program": "VASP 6.6.1", "values": {"volume": 19.14, "a": 3.401, "b": 10.406, "c": 4.326}}, {"method": "MS2", "program": "VASP 6.6.1", "values": {"volume": 18.16, "a": 3.335, "b": 10.223, "c": 4.263}}, {"method": "OFR2", "program": "VASP 6.6.1", "values": {"volume": 18.34, "a": 3.376, "b": 10.245, "c": 4.242}}, {"method": "revTPSS", "program": "VASP 6.6.1", "values": {"volume": 18.27, "a": 3.323, "b": 10.246, "c": 4.292}}, {"method": "r²SCAN", "program": "our DFT code", "values": {"volume": 18.66, "a": 3.381, "b": 10.321, "c": 4.277}, "vCPU_hours": 0.14, "H100_GPU_hours": 0.0011, "longest_run": "Our DFT code, r²SCAN single point with band energies (4 atoms, 576 k-points, bands at 490 k-points): 18 s on 4 vCPUs (AMD EPYC 9R45)"}, {"method": "r²SCAN", "program": "VASP 6.6.1", "values": {"volume": 18.56, "a": 3.377, "b": 10.305, "c": 4.267}}, {"method": "r²SCAN", "program": "ABINIT 10.8.3", "values": {"volume": 18.61, "a": 3.379, "b": 10.314, "c": 4.271}}, {"method": "r²SCAN+D3", "program": "our DFT code", "values": {"volume": 18.42, "a": 3.358, "b": 10.28, "c": 4.268}, "vCPU_hours": 0.18, "longest_run": "Our DFT code, r²SCAN+D3 single point with band energies (4 atoms, 576 k-points, bands at 490 k-points): 28 s on 4 vCPUs (Intel Xeon)"}, {"method": "r²SCAN+D4", "program": "our DFT code", "values": {"volume": 18.55, "a": 3.371, "b": 10.302, "c": 4.273}, "vCPU_hours": 0.11, "longest_run": "Our DFT code, r²SCAN+D4 single point (4 atoms, 144 k-points, spin-polarised): 14 s on 4 vCPUs (Intel Xeon)"}, {"method": "r²SCAN+rVV10", "program": "our DFT code", "values": {"volume": 18.45, "a": 3.36, "b": 10.287, "c": 4.271}, "vCPU_hours": 0.23, "longest_run": "Our DFT code, r²SCAN+rVV10 relaxation (4 atoms, 3,000 k-points, 5 steps): 20 s on 16 vCPUs (Intel Xeon)"}, {"method": "r²SCAN-L", "program": "VASP 6.6.1", "values": {"volume": 18.9, "a": 3.408, "b": 10.341, "c": 4.289}}, {"method": "SCAN", "program": "VASP 6.6.1", "values": {"volume": 18.17, "a": 3.38, "b": 10.201, "c": 4.216}}], "hybrid functionals": [{"method": "B3LYP", "program": "our DFT code", "values": {"volume": 19.32, "a": 3.406, "b": 10.499, "c": 4.323}, "vCPU_hours": 3.8, "H100_GPU_hours": 0.0011, "longest_run": "Our DFT code, B3LYP relaxation (4 atoms, 324 k-points, 9 steps): 6.4 min on 16 vCPUs (AMD EPYC)"}, {"method": "HSE06", "program": "our DFT code", "values": {"volume": 18.64, "a": 3.342, "b": 10.368, "c": 4.305}, "vCPU_hours": 3.1, "H100_GPU_hours": 0.0011, "longest_run": "Our DFT code, HSE06 relaxation (4 atoms, 324 k-points, 6 steps): 5.3 min on 16 vCPUs (AMD EPYC)"}, {"method": "HSE06", "program": "VASP 6.6.1", "values": {"volume": 18.44, "a": 3.31, "b": 10.328, "c": 4.315}}, {"method": "HSE06+D3", "program": "our DFT code", "values": {"volume": 17.91, "a": 3.278, "b": 10.237, "c": 4.269}, "vCPU_hours": 2.9, "longest_run": "Our DFT code, HSE06+D3 relaxation (4 atoms, 324 k-points, 7 steps): 5.8 min on 16 vCPUs (Intel Xeon)"}, {"method": "HSEsol", "program": "our DFT code", "values": {"volume": 18.22, "a": 3.311, "b": 10.293, "c": 4.276}, "vCPU_hours": 3.0, "H100_GPU_hours": 0.0011, "longest_run": "Our DFT code, HSEsol relaxation (4 atoms, 324 k-points, 7 steps): 5.9 min on 16 vCPUs (Intel Xeon)"}, {"method": "PBE0", "program": "our DFT code", "values": {"volume": 18.65, "a": 3.333, "b": 10.379, "c": 4.312}, "vCPU_hours": 8.6, "H100_GPU_hours": 0.0011, "longest_run": "Our DFT code, PBE0 single point (4 atoms, 324 k-points, spin-polarised): 22 min on 16 vCPUs (Intel Xeon)"}, {"method": "r²SCAN0", "program": "our DFT code", "values": {"volume": 18.47, "a": 3.327, "b": 10.348, "c": 4.292}, "vCPU_hours": 17, "H100_GPU_hours": 0.0011, "longest_run": "Our DFT code, r²SCAN0 single point, with its SCF unconverged (4 atoms, 324 k-points, spin-polarised): 19 min on 16 vCPUs (AMD EPYC)"}, {"method": "r²SCANh", "program": "our DFT code", "values": {"volume": 18.56, "a": 3.346, "b": 10.349, "c": 4.288}, "vCPU_hours": 4.4, "H100_GPU_hours": 0.0011, "longest_run": "Our DFT code, r²SCANh relaxation (4 atoms, 324 k-points, 6 steps): 6.5 min on 16 vCPUs (Intel Xeon)"}]}}